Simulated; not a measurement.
{"formula": "Ru2AlSn", "space_group": "P4/mmm", "property": "Mössbauer parameters", "of": {"nucleus": "99Ru"}, "method": {"name": "r²SCAN", "program": "dft", "known_error": "In our tests its isomer shifts missed 11 measured ones by 0.06 mm/s on average, of a range of 1.9."}, "notes": ["The parameters are for atoms at rest. Velocities are for the γ ray of 89.4 keV. The coupling is eQVzz, for the excited level's tabulated quadrupole moment Q of +231 mb (Stone, IAEA, INDC(NDS)-0833, 2021).", "The isomer shift is against Ru metal, from the density at the nucleus by a straight line that is fitted to the measured shifts of 11 sites. Four of those are complex ions, which we calculated in salts of our own choice. We haven't compared this nucleus's calculated couplings with measured ones.", "Spin–orbit coupling is left out, which can move the gradients at and beside Sn. In our tests it moved some heavy elements' by next to nothing, and Bi's in Bi₂Se₃ by over half."], "caution": "Some of these results are doubtful; see the notes after them.", "structure": {"cell": {"a": 3.098, "c": 6.162}, "sites": [["Ru", "2g", 0, 0, 0.2395], ["Al", "1c", 0.5, 0.5, 0], ["Sn", "1d", 0.5, 0.5, 0.5]], "relaxed_in": "r²SCAN", "starting_structure": "a calculated one from the Alexandria database"}, "values": {"sites": {"Ru": {"isomer_shift_mm_per_s": -0.6, "quadrupole_coupling_mm_per_s": -0.05, "Vzz_1e21_V_per_m2": -0.66, "asymmetry": 0, "Vzz_axis": "along c (towards a neighbouring Ru)"}}}, "ground_state": {"method": "r²SCAN", "program": "dft", "energy_above_hull_meV_per_atom": 28, "magnetic_order": "none"}, "notes_on_the_results": {"notes": ["At Ru, a coarser mesh of k-points changes the quadrupole coupling by 0.01 mm/s.", "By Löwdin's projections, Ru's d orbitals hold 7.68 electrons, and dxy + dx²−y² − (dxz + dyz)/2 − dz² is −0.01, with z along the axis of Vzz. These counts move charge from anions to cations, so they compare only between sites with like neighbours, and to about 0.03 electron. A positive imbalance makes Vzz more positive, but uneven p orbitals, which aren't counted, often outweigh it.", "The remaining notes are on the crystal's structure and ground state.", "Another structure of this formula, one built by analogy with a form of Ru₂AlGe, in space group Fm-3m, lies 24 meV per atom below the crystal."]}, "run_times": {"this_property": ["r²SCAN single point with electric field gradients (4 atoms, 16,848 k-points): 14 s on 16 vCPUs (Intel Xeon).", "r²SCAN single point with electric field gradients (4 atoms, 6,498 k-points): 26 s on 4 vCPUs (Intel Xeon).", "r²SCAN single point (4 atoms, 3,584 k-points): 24 s on 4 vCPUs (Intel Xeon).", "Together these used 7.1 vCPU-minutes."]}}